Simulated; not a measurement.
{"formula": "K2PtTe2", "space_group": "Immm", "property": "Bader charges", "method": {"name": "r²SCAN+rVV10, with Bader's analysis of the density", "program": "our DFT code", "known_error": "In our tests on over 100 crystals, our DFT code's and VASP's mean charges of an element differed by 0.01 e in the median, and by about 0.3 e at most, in perchlorates, where our DFT code's match a calculation with all the electrons."}, "notes": ["A Bader charge is not an oxidation state: in a salt it's usually smaller, and in an alloy it also counts how the atoms share the space.", "Our own script averages the atoms' charges, and gives any maximum of the density on a bond between two like atoms of a non-metal or metalloid to those atoms.", "The values leave out spin–orbit coupling.", "The remaining notes are on the crystal's structure and ground state.", "Without spin–orbit coupling, a narrow gap in r²SCAN+rVV10 of a compound of Sb, Te, Hg or Tl can be too wide as well as too narrow."], "values": {"mean_charges_e": {"K": 0.79, "Pt": -0.54, "Te": -0.52}, "mean_basin_volumes_Å3": {"K": 22.4, "Pt": 29.0, "Te": 42.5}}, "structure": {"cell": {"a": 3.968, "b": 7.862, "c": 10.181}, "sites": [["K", "4i", 0, 0, 0.2946], ["Pt", "2b", 0, 0.5, 0.5], ["Te", "4g", 0, 0.2234, 0]], "relaxed_in": "r²SCAN+rVV10", "starting_structure": "a calculated one from the Materials Project"}, "ground_state": {"method": "r²SCAN+rVV10", "program": "our DFT code", "energy_above_hull_meV_per_atom": 0, "magnetic_order": "none"}, "run_times": {"this_property": ["Our DFT code, r²SCAN+rVV10 single point with Bader charges (5 atoms, 288 k-points): 12 s on 4 vCPUs (AMD EPYC)."]}}